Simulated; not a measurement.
{"material": "amorphous SiO₂/largely crystalline HfO₂ with an oxide layer of W, at 3.6×10¹⁴ cations/cm²", "family": "thinner and thicker dipole layers between amorphous silica and largely crystalline hafnia", "design": {"dopant": "W", "codopant": null, "share": 50, "cations": 4}, "added_cations_1e14_per_cm2": {"W": 3.63}, "method": "Learned potentials made this structure. NEP89 quenched the two films, and PET-MAD relaxed them, and then, with every mass set to 25 u, melted the middle of the stack at 5000 K, held it at 3200 K for 4.5 ps, cooled it to 1400 K in 9 ps and then to 100 K, and relaxed it. r²SCAN at 500 eV (PAW, Γ point, dipole correction) then relaxed it for up to 12 steps, towards 0.12 eV/Å. Atoms tagged 0 stayed where the potentials put them, and those tagged 2 moved as one body. The undoped stacks' and crystalline oxides' values were calculated beforehand in the DFT code, with the same PAW files. A threshold shift is the vacuum step of a blank, which is the same stack with a layer of HfO₂, less this stack's. The blank's layer has as many cations as this one. What HSE06 adds to the blank is taken from a blank with eight. No cell was tested for whether bonds still join the silica to the hafnia.", "check_against_measurements": "At this dose the method failed its check. With La, Al and Y, mean shifts from the blank were 0.165 V off, where predicting no shift gives 0.166, though the three came out in the measured order. From the stack with no layer, which wasn't the check's zero, they were 0.05 V off. The measured values were interpolated or scaled from other doses, and the other elements and quantities are unchecked at this one. No measured shift was compared for W.", "limits": "There is no silicon channel, gate metal or fixed charge, and the layer was put at the interface by hand. The potentials have no explicit long-range electrostatics. PET-MAD's energies favour large dipoles more than r²SCAN's do, so it probably exaggerates differences between layers. The slab's free faces can set its gap. The melt's height is fixed by an assumed volume for each oxide, which the added thickness mostly repeats.", "note": "This is one small glass. Its step scatters from glass to glass by 0.6 to 1.2 V, depending on the layer, so only the mean of many is a prediction. A state's shares are as the DFT code divides it among the atoms, and another division would give other shares.", "zero_of_the_shifts": "The blank only adds HfO₂ to HfO₂, which should shift nothing, yet its vacuum step lies 0.21 ± 0.05 V from that of the stack with no layer, for an unknown cause. So the zero of these shifts is unsure by about that much, and those from the blank were mostly more negative than the measured ones. This layer's mean shift is negative from the blank and positive from the stack with no layer, so the calculation doesn't show which way it moves a threshold.", "threshold_shift_of_all_cells_V": {"mean": -0.189, "standard_error": 0.075, "cells": 126, "mean_from_the_stack_with_no_layer": 0.023}, "r2SCAN": {"vacuum_step_hafnia_less_silica_eV": -1.264, "slab_gap_eV": 2.407, "highest_filled_state_shares": {"O": 0.95, "Si": 0.05, "Hf": 0.0, "W": 0.0}, "lowest_empty_state_shares": {"O": 0.39, "Si": 0.01, "Hf": 0.02, "W": 0.58}, "threshold_shift_V": -0.091, "largest_force_left_eV_per_angstrom": 0.107, "dopants": {"W": {"effective_coordination_number": 4.51, "oxygen_bond_angstrom": 1.838, "share_of_its_oxygens_on_Si": 0.44, "share_of_its_oxygens_on_Hf": 0.39}}, "Si_O_Si_bridges": 40, "oxygens_on_one_Si": 17, "O_O_bonds": 0}, "structure_from_the_learned_potentials": {"cell_angstrom": [10.5, 10.5, 29.0], "elements": "O O O O O O Si Si O Si Si O Si Si O O O Si O O O O O Si O Si O O O O O O Si O O Si Si Si O Si O O O O Si O O O Si O O Si Si Si O Si O O O Si O Si O O O Si O O O Si O O O Hf O Hf O O Hf O O O O O Hf Hf O O O O O O Hf O Hf O O O O Hf O O O O O O Hf Hf Hf Hf O O Hf O O O Hf Hf O O O Hf O O O Hf Hf Hf O Hf O O O Hf Hf O O Hf O O O O O Hf O O W O O O O O O O W O W O W O", "tags": "0100101101011100000011111000011001011101100101010000111000100011111111112112211222121222121121121111222111121211222221222121222221211211121121111111111111111111", "positions_angstrom": [[6.141, 8.973, 7.567], [9.303, 4.61, 13.035], [9.391, 1.949, 9.327], [10.166, 5.298, 6.521], [0.697, 7.69, 10.121], [6.963, 2.756, 8.68], [8.345, 3.214, 9.426], [8.776, 9.205, 15.22], [1.742, 6.793, 5.749], [4.706, 10.084, 10.671], [8.683, 5.002, 7.127], [8.792, 0.397, 11.48], [8.345, 3.639, 13.93], [5.977, 10.026, 15.074], [5.403, 3.307, 6.722], [3.148, 7.397, 7.926], [1.824, 9.548, 8.25], [3.17, 6.574, 6.521], [3.683, 3.306, 8.7], [4.172, 9.455, 9.316], [3.638, 6.646, 10.353], [8.618, 2.06, 13.697], [6.129, 9.47, 11.141], [4.063, 2.688, 10.182], [5.122, 5.788, 12.305], [0.199, 6.823, 6.271], [8.494, 9.266, 6.843], [4.538, 7.1, 5.793], [6.724, 8.22, 5.272], [1.466, 1.268, 12.707], [8.629, 4.174, 15.42], [7.877, 6.436, 6.906], [0.592, 8.653, 8.837], [1.284, 4.114, 12.768], [10.077, 9.801, 9.32], [9.014, 0.408, 9.882], [10.352, 7.956, 11.483], [6.361, 5.993, 17.108], [7.638, 0.006, 9.081], [7.112, 8.17, 11.496], [3.326, 2.851, 13.748], [3.407, 5.007, 6.773], [8.854, 4.558, 8.701], [0.222, 6.656, 12.355], [5.357, 8.448, 6.21], [7.292, 9.587, 16.034], [4.016, 9.436, 6.552], [5.112, 8.7, 14.843], [8.147, 7.855, 6.061], [7.968, 3.675, 6.442], [6.979, 1.038, 6.734], [7.304, 10.127, 7.555], [2.139, 2.769, 12.591], [6.666, 3.182, 11.804], [6.534, 0.223, 13.759], [4.506, 4.257, 7.688], [0.11, 7.644, 7.673], [5.345, 5.358, 8.602], [3.494, 9.641, 11.756], [3.329, 9.028, 8.001], [9.567, 7.525, 5.293], [6.842, 2.643, 7.07], [6.836, 3.896, 13.261], [8.827, 9.984, 13.814], [6.787, 7.675, 12.957], [7.937, 0.732, 12.94], [2.766, 2.88, 11.102], [5.269, 3.674, 10.875], [6.502, 7.076, 10.385], [0.243, 5.283, 13.197], [8.736, 8.161, 11.25], [0.62, 9.303, 12.049], [10.328, 3.626, 23.726], [2.058, 7.012, 15.776], [8.503, 0.193, 18.153], [10.327, 10.316, 22.201], [5.077, 9.198, 21.914], [6.849, 5.302, 20.128], [5.18, 6.559, 19.613], [5.076, 6.476, 21.714], [5.078, 3.946, 21.904], [6.825, 3.627, 23.724], [3.995, 3.297, 16.468], [8.577, 9.202, 21.908], [1.292, 1.587, 19.641], [6.827, 5.065, 22.195], [10.329, 6.432, 23.666], [10.325, 1.183, 23.678], [3.262, 0.333, 20.072], [1.576, 9.196, 21.909], [10.316, 5.687, 19.943], [5.289, 5.122, 17.99], [1.576, 7.724, 23.298], [5.093, 0.74, 15.841], [1.571, 6.461, 19.217], [8.578, 3.951, 21.912], [5.072, 10.113, 18.31], [4.594, 1.181, 10.353], [10.309, 0.115, 20.082], [5.344, 6.847, 14.133], [5.085, 1.225, 21.717], [8.577, 6.479, 21.712], [3.324, 8.872, 23.728], [4.233, 2.869, 19.212], [0.537, 5.767, 14.738], [1.166, 8.371, 19.072], [5.255, 1.196, 19.634], [1.577, 2.477, 23.303], [8.427, 6.462, 19.622], [5.076, 7.726, 23.301], [6.815, 2.378, 19.247], [3.55, 7.732, 19.505], [10.329, 5.063, 22.195], [3.328, 6.43, 23.67], [1.581, 6.474, 21.712], [10.325, 8.874, 23.725], [3.327, 10.311, 22.2], [9.365, 5.951, 16.061], [6.826, 6.433, 23.669], [6.827, 8.875, 23.727], [8.578, 1.231, 21.717], [10.271, 9.586, 18.146], [1.579, 3.944, 21.908], [8.833, 8.156, 18.554], [3.328, 3.624, 23.725], [3.328, 5.062, 22.195], [8.576, 7.729, 23.297], [5.078, 2.479, 23.299], [3.33, 1.182, 23.669], [6.986, 9.202, 18.432], [1.573, 1.224, 21.72], [3.304, 5.203, 19.892], [6.759, 7.839, 19.951], [6.827, 10.317, 22.202], [8.512, 1.524, 19.654], [6.893, 10.461, 20.126], [2.697, 5.725, 17.498], [8.577, 2.478, 23.304], [1.943, 8.622, 14.126], [10.033, 9.531, 16.183], [6.831, 1.184, 23.677], [7.882, 3.732, 10.88], [10.133, 2.64, 19.554], [3.058, 9.381, 18.491], [3.514, 6.325, 14.737], [2.157, 1.487, 16.012], [2.144, 9.944, 12.968], [1.902, 3.223, 18.323], [0.392, 6.498, 17.237], [5.922, 7.468, 17.672], [1.487, 0.284, 18.148], [8.751, 7.564, 15.16], [6.32, 5.858, 15.529], [7.924, 5.758, 17.622], [5.128, 5.872, 10.5], [6.747, 1.622, 11.923], [3.639, 1.8, 15.273], [3.352, 0.326, 14.072], [3.457, 4.064, 18.095], [2.72, 8.557, 16.753]]}, "structure_after_r2SCAN": {"cell_angstrom": [10.5, 10.5, 29.0], "elements": "O O O O O O Si Si O Si Si O Si Si O O O Si O O O O O Si O Si O O O O O O Si O O Si Si Si O Si O O O O Si O O O Si O O Si Si Si O Si O O O Si O Si O O O Si O O O Si O O O Hf O Hf O O Hf O O O O O Hf Hf O O O O O O Hf O Hf O O O O Hf O O O O O O Hf Hf Hf Hf O O Hf O O O Hf Hf O O O Hf O O O Hf Hf Hf O Hf O O O Hf Hf O O Hf O O O O O Hf O O W O O O O O O O W O W O W O", "tags": "0100101101011100000011111000011001011101100101010000111000100011111111112112211222121222121121121111222111121211222221222121222221211211121121111111111111111111", "positions_angstrom": [[6.141, 8.973, 7.567], [9.304, 4.7, 13.04], [9.391, 1.949, 9.327], [10.166, 5.298, 6.521], [0.715, 7.708, 10.128], [6.963, 2.756, 8.68], [8.346, 3.216, 9.426], [8.792, 9.301, 15.2], [1.742, 6.793, 5.749], [4.697, 10.107, 10.664], [8.683, 5.002, 7.127], [8.804, 0.429, 11.466], [8.355, 3.711, 13.932], [5.993, 10.117, 15.028], [5.403, 3.307, 6.722], [3.148, 7.397, 7.926], [1.824, 9.548, 8.25], [3.17, 6.574, 6.521], [3.683, 3.306, 8.7], [4.172, 9.455, 9.316], [3.731, 6.775, 10.339], [8.65, 2.137, 13.67], [6.12, 9.492, 11.126], [4.075, 2.716, 10.186], [5.14, 5.823, 12.288], [0.199, 6.823, 6.271], [8.494, 9.266, 6.843], [4.538, 7.1, 5.793], [6.724, 8.22, 5.272], [1.445, 1.386, 12.723], [8.624, 4.255, 15.422], [7.877, 6.436, 6.906], [0.592, 8.653, 8.837], [1.282, 4.218, 12.735], [10.077, 9.801, 9.32], [9.017, 0.414, 9.874], [10.372, 8.033, 11.482], [6.356, 6.174, 17.076], [7.638, 0.006, 9.081], [7.133, 8.218, 11.483], [3.325, 2.987, 13.735], [3.407, 5.007, 6.773], [8.854, 4.558, 8.701], [0.236, 6.759, 12.39], [5.357, 8.448, 6.21], [7.306, 9.697, 15.995], [4.016, 9.436, 6.552], [5.122, 8.796, 14.803], [8.147, 7.855, 6.061], [7.968, 3.675, 6.442], [6.979, 1.038, 6.734], [7.304, 10.127, 7.555], [2.14, 2.874, 12.583], [6.681, 3.236, 11.796], [6.565, 0.283, 13.708], [4.506, 4.257, 7.688], [0.11, 7.644, 7.673], [5.345, 5.358, 8.602], [3.487, 9.703, 11.76], [3.329, 9.028, 8.001], [9.567, 7.525, 5.293], [6.842, 2.643, 7.07], [6.845, 3.943, 13.257], [8.86, 10.066, 13.793], [6.808, 7.727, 12.944], [7.969, 0.802, 12.915], [2.782, 2.939, 11.103], [5.28, 3.702, 10.873], [6.569, 7.096, 10.374], [0.243, 5.374, 13.202], [8.757, 8.225, 11.246], [0.65, 9.392, 12.01], [10.295, 3.891, 23.678], [2.052, 7.151, 15.756], [8.48, 0.391, 18.104], [10.293, 10.581, 22.153], [5.044, 9.463, 21.865], [6.813, 5.539, 20.082], [5.147, 6.782, 19.568], [5.043, 6.741, 21.666], [5.044, 4.211, 21.856], [6.792, 3.892, 23.675], [4.037, 3.428, 16.449], [8.543, 9.466, 21.86], [1.276, 1.787, 19.576], [6.794, 5.33, 22.146], [10.296, 6.697, 23.618], [10.291, 1.448, 23.63], [3.224, 0.571, 20.014], [1.543, 9.461, 21.861], [10.284, 5.911, 19.922], [5.262, 5.325, 17.951], [1.543, 7.989, 23.25], [5.137, 0.854, 15.784], [1.543, 6.67, 19.187], [8.544, 4.216, 21.864], [5.045, 10.325, 18.27], [4.594, 1.205, 10.348], [10.277, 0.344, 20.034], [5.328, 6.937, 14.093], [5.051, 1.49, 21.669], [8.544, 6.743, 21.663], [3.291, 9.137, 23.68], [4.219, 3.12, 19.242], [0.543, 5.84, 14.747], [1.14, 8.574, 19.047], [5.234, 1.423, 19.583], [1.544, 2.742, 23.254], [8.399, 6.684, 19.583], [5.043, 7.99, 23.252], [6.788, 2.592, 19.173], [3.519, 7.948, 19.459], [10.296, 5.328, 22.146], [3.294, 6.694, 23.622], [1.548, 6.738, 21.664], [10.292, 9.138, 23.677], [3.294, 10.575, 22.152], [9.371, 6.043, 16.055], [6.793, 6.698, 23.621], [6.794, 9.139, 23.678], [8.545, 1.496, 21.669], [10.243, 9.781, 18.12], [1.546, 4.209, 21.86], [8.805, 8.358, 18.516], [3.295, 3.888, 23.677], [3.295, 5.327, 22.147], [8.543, 7.993, 23.248], [5.045, 2.744, 23.251], [3.296, 1.446, 23.621], [6.963, 9.415, 18.398], [1.54, 1.489, 21.672], [3.265, 5.425, 19.842], [6.721, 8.072, 19.916], [6.794, 10.581, 22.154], [8.492, 1.753, 19.585], [6.869, 10.704, 20.08], [2.679, 5.881, 17.451], [8.544, 2.743, 23.255], [1.931, 8.775, 14.14], [10.04, 9.658, 16.157], [6.798, 1.449, 23.629], [7.891, 3.783, 10.866], [10.121, 2.85, 19.46], [3.033, 9.588, 18.442], [3.489, 6.462, 14.692], [2.22, 1.601, 15.995], [2.138, 10.07, 12.963], [1.913, 3.379, 18.226], [0.366, 6.664, 17.231], [5.934, 7.654, 17.629], [1.455, 0.47, 18.095], [8.777, 7.66, 15.15], [6.311, 5.989, 15.5], [7.914, 5.933, 17.593], [5.175, 5.92, 10.488], [6.783, 1.677, 11.89], [3.688, 1.931, 15.24], [3.387, 0.464, 14.02], [3.464, 4.242, 18.044], [2.721, 8.686, 16.736]]}, "run_times": ["melt and quench of 2 cells with the learned potential PET-MAD, 64 runs (160 atoms): 2,167 to 4,503 s each on 4 vCPUs (AMD EPYC, Intel Xeon).", "r²SCAN relaxation, 128 runs (160 atoms): 120 to 863 s each on 16 vCPUs (AMD EPYC, Intel Xeon).", "HSE06 single point, 4 runs (160 atoms): 440 to 1,287 s each on 16 vCPUs (AMD EPYC, Intel Xeon)."]}